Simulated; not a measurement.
{"formula": "NbOIBrCl", "space_group": "C2", "property": "spin–orbit splittings at the band edges", "method": {"name": "r²SCAN with spin–orbit coupling", "program": "dft", "known_error": "In our tests on 11 semiconductors with no atom heavier than tellurium, r²SCAN's split-off energies were typically 5% under the measured ones (in Carrier and Wei, arXiv:cond-mat/0403409), while its gaps are usually too narrow, and its spin splittings have had only one test against measurement (Sakano et al., arXiv:1205.3005)."}, "notes": ["The bands, and so the gap, were made self-consistent with spin–orbit coupling, with no atom moved.", "Coordinates of k are in the reciprocal axes of the conventional cell.", "The remaining notes are on the crystal's structure and ground state.", "The gap of a halide in r²SCAN+rVV10 is typically 25 to 35% too narrow, by our tests.", "With spin–orbit coupling a gap in r²SCAN+rVV10 is usually too narrow, so it needn't be nearer the real one than the gap without."], "structure": {"cell": {"a": 14.048, "b": 3.879, "c": 11.758, "beta": 121.7}, "sites": [["Nb", "4c", 0.1232, 0, 0.1873], ["O", "4c", 0.115, 0.5366, 0.173], ["I", "4c", 0.1579, 0.5421, 0.7101], ["Br", "4c", 0.1157, 0.0436, 0.3896], ["Cl", "4c", 0.0902, 0.0492, 0.953]], "relaxed_in": "r²SCAN+rVV10", "starting_structure": "a calculated one from the Open Quantum Materials Database"}, "values": {"r²SCAN_gap_without_the_coupling_eV": 1.54, "r²SCAN_gap_with_the_coupling_eV": 1.43, "valence_top_at": "near k = (0.17, 0, 0.08)", "conduction_bottom_at": "near k = (0.33, 0, 0)", "valence_spin_splitting_meV": 34, "valence_spin_splitting_coefficient_α_eV_Å": 0.22, "conduction_spin_splitting_meV": 27}, "ground_state": {"method": "r²SCAN+rVV10", "program": "dft", "energy_above_hull_meV_per_atom": 3, "magnetic_order": "none"}, "notes_on_the_results": {"notes": ["Without the coupling, neither edge is a threefold level that lies clear of the other bands, so no split-off energy is given.", "Spins at the valence edge: the band's two branches lie 34 meV apart. The edge lies 0.123 Å⁻¹ from Γ, where time reversal makes them meet, and 16 meV higher than the band there. Near Γ they part by 2αk, with a linear coefficient α of 0.22 eV Å roughly along [1 0 1], 0.10 along [0 1 0], and next to nothing at right angles to both. The spins keep mostly to one axis, along [2 0 1]. Their component along it makes up 94% of their squared length, with each direction of k weighted by its splitting squared. But the spin–orbit field that splits the branches keeps less to one axis than the spins do, since they follow it more fully along some axes than along others. The field's share, which is the largest α² over the sum of α² along α's three principal axes, is 83%, and counts as the overall share. Rashba's pattern makes up 16% of the spins' squared length, with the same weights.", "Spins at the conduction edge: the band's two branches lie 27 meV apart. The edge lies 0.175 Å⁻¹ from Γ, where time reversal makes them meet, and 30 meV lower than the band there. That is more than the splitting, so the edge has been moved by something else, and no linear coefficient describes it. Close to Γ the band's branches part by 2αk, with α of 0.19 eV Å roughly along [1 0 1] and next to nothing across it, which doesn't count as the edge's."]}, "run_times": {"this_property": ["r²SCAN single point, 2 runs (10 atoms): 12 s (36 k-points) and 27 s (144 k-points) on 4 vCPUs.", "r²SCAN single point with band energies (10 atoms, 36 k-points, bands at 99 k-points): 16 s on 16 vCPUs (Intel Xeon).", "r²SCAN single point with band energies, 2 runs (10 atoms, 36 k-points): 8 s (bands at 21 k-points) and 15 s (bands at 39 k-points) on 4 vCPUs (AMD EPYC).", "r²SCAN+SOC single point with band energies (10 atoms, 36 k-points, with a search for the band edges over many further k-points): 34 s on 16 vCPUs (Intel Xeon).", "Together these used 17 vCPU-minutes."]}}